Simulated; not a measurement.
{"formula": "Ca5GeSb2", "space_group": "Pnma", "property": "relaxed structure and formation energy", "method": {"name": "r²SCAN+rVV10", "program": "dft"}, "notes": ["A learned potential took the relaxation's first steps, and DFT finished it. No distortion of lower symmetry was looked for, except any that an order of spins or orbitals brings, so the crystal may be unstable against one.", "The values with spin–orbit coupling rest on a further run, with no atom moved. All the others leave it out.", "The hull is built from a list of measured and predicted phases of these elements, in the same method. Most of those were relaxed by a learned potential and then loosely by DFT, which in a few left the potential's cell as it was.", "A label such as Ca1 counts that element's sites, in the structure's order.", "The formation energy is relative to fcc Ca, diamond Ge and rhombohedral Sb.", "Our list of phases has no other structure of this formula, so none was compared.", "Without spin–orbit coupling, a narrow gap in r²SCAN+rVV10 of a compound of Sb, Te, Hg or Tl can be too wide as well as too narrow."], "caution": "Some of these results are doubtful; see the notes after them.", "values": {"formation_energy_eV_per_atom": -1.063, "energy_above_hull_meV_per_atom": 0, "cohesive_energy_eV_per_atom": 3.65, "band_gap_eV": 0.51, "gap_is_direct": true, "least_direct_gap_eV": 0.51, "density_g_per_cm3": 3.58, "volume_Å3_per_atom": 29.95, "magnetic_order": "none", "formation_energy_with_spin_orbit_eV_per_atom": -1.063, "band_gap_with_spin_orbit_eV": 0.48, "least_direct_gap_with_spin_orbit_eV": 0.48, "dimensions_of_bonding": 3, "is_polar": false, "nearest_neighbours_Å": {"Ca–Ge": 2.91, "Ca–Sb": 3.23}, "neighbours": {"Ca1": "1 Ge at 3.16 Å, 4 Sb (2 at 3.23 and 2 at 3.25 Å) and 7 Ca at 3.50 to 4.01 Å", "Ca2": "1 Ge at 2.93 Å, 4 Sb (2 at 3.32 and 2 at 3.38 Å) and 8 Ca at 3.83 to 4.12 Å", "Ca3": "1 Ge at 3.02 Å, 4 Sb (2 at 3.27 and 2 at 3.29 Å) and 7 Ca at 3.50 to 3.98 Å", "Ca4": "2 Ge at 2.91 and 2.97 Å, 3 Sb (1 at 3.23, 1 at 3.33 and 1 at 3.97 Å) and 7 Ca at 3.45 to 3.92 Å", "Ge": "7 Ca at 2.91 to 3.16 Å", "Sb": "9 Ca (8 at 3.23 to 3.38 and 1 at 3.97 Å)"}, "lowest_mixture_of_other_formulas": [{"formula": "Ca5Sb3", "space_group": "Pnma", "share_of_atoms": 0.5, "formation_energy_eV_per_atom": -1.196, "structure_is_from": "the Materials Project"}, {"formula": "Ca5Ge2Sb", "space_group": "I4/mcm", "share_of_atoms": 0.5, "formation_energy_eV_per_atom": -0.92, "structure_is_from": "Alexandria"}], "energy_above_that_mixture_meV_per_atom": -5}, "structure": {"cell": {"a": 12.827, "b": 9.362, "c": 7.983}, "sites": [["Ca", "4c", 0.0002, 0.25, 0.052], ["Ca", "4c", 0.1932, 0.25, 0.6569], ["Ca", "4c", 0.2843, 0.25, 0.1801], ["Ca", "8d", 0.0831, 0.5252, 0.3325], ["Ge", "4c", 0.0058, 0.25, 0.4474], ["Sb", "8d", 0.1695, 0.0048, 0.9547]], "relaxed_in": "r²SCAN+rVV10", "before_relaxation": {"source": "a guess, made by putting other elements into another crystal's structure, and relaxing or resizing it with learned potentials", "space_group": "Pnma", "cell": {"a": 13.026, "b": 9.407, "c": 8.003}, "sites": [["Ca", "4c", 0.0009, 0.25, 0.0506], ["Ca", "4c", 0.1931, 0.25, 0.6601], ["Ca", "4c", 0.2852, 0.25, 0.1816], ["Ca", "8d", 0.0878, 0.5231, 0.3372], ["Ge", "4c", 0.0044, 0.25, 0.449], ["Sb", "8d", 0.1699, 0.0034, 0.9585]]}}, "notes_on_the_results": {"notes": ["With a gap as narrow as this crystal's, r²SCAN+rVV10 can put the wrong valley lowest, as it does in Ge.", "The relaxed crystal is itself among the listed phases, one built by analogy with a form of Sr₅GeSb₂.", "No moments survive from a start with parallel spins.", "The band gap is direct, at Γ."], "on_the_method": {"known_error": "On compounds with a large volume per atom in our tests, it missed measured formation enthalpies by 0.06 eV per atom and volumes by 1.7% on average. Its competing phases and elements may have used any of our builds. Put on one zero, their energies agreed within 0.13 meV per atom in nine of ten, but about one magnetic run in fifty ended in another state."}}, "run_times": {"relaxation_and_ground_state": ["The learned potential PET-MAD, first guess at the structure, which DFT may not use (32 atoms): 13 s on 4 vCPUs (AMD EPYC).", "r²SCAN+rVV10 single point, 3 runs (32 atoms): from 12 s (18 k-points) to 31 s (54 k-points) on 16 vCPUs (AMD EPYC), summing to 65 s.", "r²SCAN+rVV10 relaxation (32 atoms, 24 k-points, 5 steps): 27 s on 16 vCPUs (AMD EPYC).", "r²SCAN+rVV10 single point with band energies, 2 runs (32 atoms, 24 k-points): 16 s (bands at 4 k-points) and 53 s (bands at 57 k-points) on 16 vCPUs (AMD EPYC).", "r²SCAN+rVV10+SOC single point with band energies (32 atoms, 18 k-points, bands at 12 k-points): 62 s on 16 vCPUs (AMD EPYC).", "Together these used 60 vCPU-minutes."]}}